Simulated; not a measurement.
{"step": "SiCl3N(CH3)2* → N(CH3)2* + SiCl3*", "face": "ZrSi₂(021)", "about": "Part of a network of reactions for the thermal atomic layer deposition of ZrSi2 on itself. The slab was cut from the crystal at rev-vdW-DF2's lattice (a = 3.698, b = 14.789, c = 3.674 Å), and is 8.9 Å thick, with its lowest 56% of atoms held and Si outermost. In rev-vdW-DF2 it had the lowest surface energy, by only 2.8%, of 36 endings of 9 low-index faces that aren't polar, each in its smallest cell, at chemical potentials midway between those of the film's equilibria with its two neighbouring solids. In rev-vdW-DF2's tests of this slab with Cl, CO and an adatom, a finer k-mesh than the energies' moved an energy of adsorption by up to 0.02 eV (1.3%), a wider cell (where the site was the same) by 0.03 eV (2.3%), and more held layers by 0.10 eV (7.1%), where the percentages are of those energies' mean size. By rev-vdW-DF2's static energies this ending would take up more Si even at the film's Si-poor limit, so a lone fragment here binds to a face that would probably be partly covered.", "method": "Plane-wave PAW DFT in our DFT code. rev-vdW-DF2 made the structures and vibrations, from starts that learned potentials proposed, and r²SCAN+rVV10, optB88-vdW and RPBE are single points on those structures. optB88-vdW is close kin to rev-vdW-DF2, so their agreement shows little, and RPBE has no dispersion, so it binds large fragments too weakly. A star marks what is adsorbed. Each fragment is alone in its cell on a clean face, where a film that grows is crowded and rough. Energies are electronic, with no zero-point energy unless they say so. The slab is Zr18Si36, with its lowest 30 atoms held, in a cell of 0.92 nm² by 27.5 Å, with a dipole correction. Its k-mesh is 2×2 shifted for structures and 3×3 for energies, which are extrapolated from a Gaussian smearing of 0.2 eV. Each energy had a search for lower electronic states. rev-vdW-DF2's also tested for a magnet, and the other methods have spin only where it found one. Wavenumbers are with the slab held still, so by the reduced mass the stretch of a bond to one of its atoms is too low, by up to about half where that atom is much the lighter. Reactants and products are each at their lowest found, and apart, from runs that aren't among those timed here. For a metal complex that any cycle doses, a whole silane, H2, O2, O3 and N2O, that is only among the forms in which it lands from the gas. Free molecules and solids were relaxed in rev-vdW-DF2 too, in cells and meshes of their own, and each method has one cutoff for them and the slab. Atoms count as bonded within 1.22 times the sum of their covalent radii plus 0.1 Å, and hollows of different stacking aren't told apart.", "search": "The learned potential PET-MAD began 36 scans and 80 guesses with the bonds half made, and refined the lowest. Another learned potential climbed from 32 copies of the lowest tops. DFT tried 3 of the lowest paths, and a lower one may exist. Moves between sites and conformers are taken to be faster than the step. One calculator jumped between all these structures, which is the likely cause of any warning on its trajectory's energy.", "known_errors": ["Against 15 barriers of small molecules on Ru, Rh, Ir and NiAl, derived from measurements (three are those of functionals that match molecular beams, one of them RPBE), the mean absolute error was 0.41 eV (46% of the mean size) in rev-vdW-DF2, 0.50 (55%) in r²SCAN+rVV10, 0.35 (39%) in optB88-vdW and 0.16 (18%) in RPBE. On average rev-vdW-DF2 put the 7 from the gas 0.56 eV (77%) too low, the 5 splittings on the surface 0.29 eV (31%) too low and the 3 recombinations 0.28 eV (22%) too high. In rev-vdW-DF2, 29 differences between them of over 0.2 eV (0.87 on average) were 58% off, and 86% had the right sign. So rev-vdW-DF2 missed our pass mark (0.2 eV and 25%, with differences under 50% off and 85% right in sign). RPBE met it. Trends between faces are barely tested. No measured case had a halogen, a precursor or a large ligand, or was on Mo or a silicide.", "A random 162 steps were searched again on PET-MAD alone, about three times as hard and from another seed. In rev-vdW-DF2 its top was over 0.1 eV lower (about 14% of a typical barrier) in 24, and that much higher in 11. Only 10 of the lower ones were converged saddles that lead to the products, and those were at most 0.5 eV lower.", "As a test of the program alone, VASP made r²SCAN+rVV10 single points on the same structures for 1099 steps of smaller fragments without spin. Its barriers differed from our DFT code's by a mean 0.004 eV (0.6% of their mean size), and by at most 0.03."], "outcome": "On the lowest proposed path DFT couldn't converge this step's saddle, so the barrier is only an estimate, which may be too high or too low. The top is no stationary point: DFT relaxed it with its reacting coordinates held where PET-MAD's path was highest, and with springs on any other bond within the adsorbate that was about to part. Its distances from the slab were held too, as a first relaxation slid away from that point or was otherwise unsound. ", "reaction_energy_eV": {"rev-vdW-DF2": -1.3, "r²SCAN+rVV10": -1.37, "optB88-vdW": -1.19, "RPBE": -0.81, "range": "0.56 eV, 48% of their mean size (0.18 eV without RPBE)", "signs": "agree"}, "in_rev-vdW-DF2": {"apart": {"SiCl3N(CH3)2*": "no bond to the slab", "N(CH3)2*": "N to 1 Si and 1 Zr", "SiCl3*": "Si to 1 Si; Cl to 1 Zr"}, "at_the_top": {"bonds_to_the_slab_Å": {"N5–Si(s)": [2.0]}, "own_bonds_Å": {"C1–N5": 1.48, "N5–C6": 1.48, "N5–Si10": 2.17, "Si10–Cl11": 2.07, "Si10–Cl12": 2.04, "Si10–Cl13": 2.05}, "bader_charge_e": -0.32, "bader_charges_e": {"C1": 0.26, "N5": -1.35, "C6": 0.27, "Si10": 2.53, "Cl11": -0.72, "Cl12": -0.74, "Cl13": -0.75}, "work_function_eV": {"clean": 4.95, "with_it": 4.05}, "largest_move_of_a_slab_atom_Å": 0.26, "wavenumbers_cm-1": "149i 31 47 52 56 77 102 121 147 181 186 207 228 251 267 292 362 403 474 537 588 846 994 1059 1108 1117 1188 1369 1390 1406 1422 1428 1439 2885 2891 2966 2973 3005 3011"}}, "notes": ["SiCl3N(CH3)2* is taken as it lands from the gas, with no full bond from its Si to the slab. A form with one may be much lower, and may be the one in which it lands on another face.", "In RPBE the reactant lies above the free molecule at this structure, so that method's rates here mean little."], "run_times": ["a search for a fragment's poses with the learned potential PET-MAD (67 atoms): 484 s on 16 vCPUs (AMD EPYC).", "a search for a step's saddles with the learned potential PET-MAD (67 atoms): 2,823 s on 16 vCPUs (AMD EPYC).", "rev-vdW-DF2 search for a saddle and its ends in our DFT code, with the learned potential PET-MAD choosing the steps, 2 runs (67 atoms): 336 to 5,855 s each on 16 vCPUs (AMD EPYC, Intel Xeon).", "rev-vdW-DF2 relaxation of a slab in our DFT code (54 atoms): 18 s on 16 vCPUs (AMD EPYC).", "rev-vdW-DF2 single point on a slab in our DFT code, with a search for lower electronic states, 3 runs (54 to 67 atoms): 10 to 330 s each on 16 vCPUs (AMD EPYC, Intel Xeon).", "r²SCAN+rVV10 single point on a slab in our DFT code, with a search for lower electronic states, 2 runs (54 to 67 atoms): 227 to 364 s each on 16 vCPUs (Intel Xeon).", "optB88-vdW single point on a slab in our DFT code, with a search for lower electronic states, 2 runs (54 to 67 atoms): 30 to 75 s each on 16 vCPUs (AMD EPYC, Intel Xeon).", "RPBE single point on a slab in our DFT code, with a search for lower electronic states, 2 runs (54 to 67 atoms): 42 to 52 s each on 16 vCPUs (Intel Xeon).", "searches for saddles and their ends with a learned potential, and not DFT (67 atoms): 46 s on one shared H100.", "rev-vdW-DF2 relaxation of a held top in our DFT code, with the learned potential PET-MAD choosing the steps (67 atoms): 156 s on 16 vCPUs (Intel Xeon).", "rev-vdW-DF2 force constants of an adsorbate by finite differences in our DFT code, 3 runs (67 atoms): 218 to 1,098 s each on 16 vCPUs (AMD EPYC, Intel Xeon)."]}